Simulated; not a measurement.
{"formula": "Sc3Cu2Ga2", "space_group": "Immm", "property": "magnetic ground state among collinear orders", "method": {"name": "r²SCAN", "program": "dft", "known_error": "On metals with no moment on V to Ni or in an f shell in our tests, it told rightly whether a magnet has a net moment or is an antiferromagnet in 4 of 7, gave moments to 7 of 18 that have no magnetic order, and made weak magnets' moments several times too large. Its competing phases and elements may have used any of our builds. Put on one zero, their energies agreed within 0.13 meV per atom in nine of ten, but about one magnetic run in fifty ended in another state."}, "notes": ["The moments are spins alone, and a site's is that within a sphere whose radius is about 0.4 of its atom's shortest bond.", "A label such as Sc2 counts that element's sites, in the structure's order.", "The polarisation is averaged over about 0.1 eV."], "caution": "Some of these results are doubtful; see the notes after them.", "values": {"magnetic_order": "ferromagnetic", "kind_of_order_is_decided_in_this_method": true, "net_moment_μB_per_formula_unit": 0.52, "magnetisation_T": 0.049, "site_moments_μB": {"Sc2": 0.14}, "spin_polarisation_at_fermi_level_percent": 24, "list_of_orders": [{"order": "parallel spins", "energy_meV_per_magnetic_atom": 0}, {"order": "no moments", "energy_meV_per_magnetic_atom": 8.6}]}, "structure": {"cell": {"a": 3.321, "b": 4.224, "c": 17.661}, "sites": [["Sc", "2a", 0, 0, 0], ["Sc", "4j", 0.5, 0, 0.3082], ["Cu", "4i", 0, 0, 0.433], ["Ga", "4j", 0.5, 0, 0.1417]], "relaxed_in": "r²SCAN", "starting_structure": "a calculated one from the Alexandria database"}, "ground_state": {"method": "r²SCAN", "program": "dft", "energy_above_hull_meV_per_atom": 37}, "notes_on_the_results": {"notes": ["By their coarse meshes of k-points, the list's energies can be several meV off.", "DFT often gives a metal weak moments that the real one lacks, so this one's may not be real.", "This is the lowest state found from 11 collinear starts. The list's distances and energies, per magnetic atom, are from rougher runs with fewer k-points, on the structure relaxed from parallel spins. With the two compared states relaxed and with the full k-points, the best other state lies 5.8 meV per magnetic atom higher. The atoms that count as magnetic here are 2/3 of the Sc."]}}